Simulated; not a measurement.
{"formula": "TlAsS2", "space_group": "P2_1/c", "property": "relaxed structure and ground state", "method": {"name": "PBE+D3", "program": "dft", "in_general": "The crystal is relaxed with density functional theory in a plane-wave PAW code, using PBE+D3, with spin. That is PBE, a GGA functional, with the D3(BJ) correction for dispersion forces. DFT starts from a learned potential's guess (PET-MAD or PET-OMat) where that lies near the starting structure, and from the starting structure too where the guess goes far. A few collinear magnetic orders are tried wherever a moment survives, and the relaxation keeps the starting symmetry unless such an order lowers it. All this is at 0 K, for perfectly ordered crystals, without zero-point energy, spin–orbit coupling or a Hubbard U.", "caveats": ["Spin–orbit coupling, which is left out, may narrow this gap. In our tests on 202 insulators with thallium, pooled over methods from PBE and r²SCAN to hybrids and G₀W₀, it took 0.15 eV off the gap in the median, and up to 1.0."]}, "caution": "Some of these results are doubtful; see the notes after them.", "values": {"volume_Å3_per_atom": 26.87, "density_g_per_cm3": 5.31, "formation_energy_eV_per_atom": -0.282, "band_gap_eV": 1.66, "least_direct_gap_eV": 1.74, "magnetic_order": "none"}, "structure": {"cell": {"a": 6.209, "b": 11.404, "c": 12.549, "beta": 104.63}, "sites": [["Tl", "4e", 0.1535, 0.1941, 0.0507], ["Tl", "4e", 0.2707, 0.5489, 0.8968], ["As", "4e", 0.2333, 0.6751, 0.1994], ["As", "4e", 0.463, 0.0813, 0.8607], ["S", "4e", 0.1918, 0.5556, 0.6548], ["S", "4e", 0.2659, 0.0297, 0.6824], ["S", "4e", 0.2981, 0.6913, 0.3796], ["S", "4e", 0.4181, 0.2174, 0.3294]], "relaxed_in": "PBE+D3", "starting_structure": "a measured one from the Crystallography Open Database", "before_relaxation": {"space_group": "P2_1/c", "cell": {"a": 6.114, "b": 11.313, "c": 12.296, "beta": 104.21}, "sites": [["Tl", "4e", 0.1628, 0.1879, 0.0523], ["Tl", "4e", 0.2644, 0.5557, 0.8989], ["As", "4e", 0.227, 0.6649, 0.1948], ["As", "4e", 0.466, 0.0863, 0.8647], ["S", "4e", 0.188, 0.557, 0.651], ["S", "4e", 0.271, 0.039, 0.683], ["S", "4e", 0.285, 0.689, 0.378], ["S", "4e", 0.425, 0.212, 0.333]]}}, "measured": ["Measured at an unlisted temperature: a = 6.114 Å, b = 11.313 Å, c = 12.296 Å and β = 104.21° (Balić-Žunić et al., Neues Jahrbuch für Mineralogie, Abhandlungen 168, 213, 1995; COD 9011731). The relaxed volume is 4.3% larger. In the measured cell, the relaxed fractional coordinates put every atom within 0.13 Å of its measured place."], "notes_on_the_results": {"notes": ["Relaxed TlAsS₂: space group P2_1/c, 32 atoms in the primitive cell, 26.87 Å³ per atom, 5.31 g/cm³", "Neighbours: Tl1 has 7 S at 3.12 to 3.71 Å. Tl2 has 5 S at 2.95 to 3.34 Å and 1 Tl at 3.51 Å [1 more S at 3.70 Å]. As1 and As2 have 3 S at 2.20 to 2.36 Å [AsS₃ trigonal pyramid]. S1 and S3 have 1 As at 2.20 to 2.22 Å and 3 Tl at 2.95 to 3.31 Å. S2 and S4 have 2 As at 2.33 to 2.36 Å (99 to 101° apart) and 3 Tl at 3.23 to 3.71 Å. The shortest Tl–As distance is 3.65 Å.", "DFT ends in this structure from a learned potential's guess. From the starting structure it ends in a similar one, which isn't clearly lower.", "Formation energy: −0.282 eV per atom, from hcp Tl (space group P6_3/mmc), grey As (space group R-3m) and orthorhombic S₈ (space group Fddd).", "D3's coefficients for Tl aren't steady in this crystal. As its lengths go from 85% to 102%, their change moves D3's energy by 16.7 meV per atom, by the program s-dftd3. In our tests of HSE06+D3, crystals in which it moved by over 8 meV per atom typically came out 2% larger in volume than in r²SCAN+rVV10, and others 3% smaller. So this cell and its energy may be false.", "Magnetism: no moments survive from a start with parallel spins.", "Band gap (PBE+D3): 1.66 eV, indirect, from a point near k = (0.41, 0.03, −0.41) to Γ. The least direct gap is 1.74 eV, at a point near k = (0.42, 0.11, −0.64). Spin–orbit coupling, which is left out, may narrow this gap. In our tests on 202 insulators with thallium, pooled over methods from PBE and r²SCAN to hybrids and G₀W₀, it took 0.15 eV off the gap in the median, and up to 1.0. Here k is in the reciprocal axes of the conventional cell."], "on_the_method": {"caveats": ["D3's coefficients for Tl aren't steady in this crystal. As its lengths go from 85% to 102%, their change moves D3's energy by 16.7 meV per atom, by the program s-dftd3. In our tests of HSE06+D3, crystals in which it moved by over 8 meV per atom typically came out 2% larger in volume than in r²SCAN+rVV10, and others 3% smaller. So this cell and its energy may be false.", "D3's coefficients change steeply with this crystal's size, which may have given it a false cell, energy, modulus or magnetic order."]}}, "run_times": {"this_calculation": ["The learned potential PET-MAD, first guess at the structure, which DFT may not use (32 atoms): 12 s on 4 vCPUs (Intel Xeon).", "PBE+D3 single point, 2 runs (32 atoms, 12 k-points, spin-polarised): 61 to 67 s each on 4 vCPUs (Intel Xeon).", "PBE+D3 relaxation, 5 runs (32 atoms): from 16 s (12 k-points, 6 steps) to 48 s (12 k-points, 9 steps) on 16 vCPUs, summing to 2.9 min.", "PBE+D3 single point with band energies, 3 runs (32 atoms, 12 k-points): from 27 s (bands at 34 k-points) to 52 s (bands at 63 k-points) on 16 vCPUs, summing to 2.0 min.", "s-dftd3, D3 dispersion energies at several volumes (32 atoms): 2 s on 4 vCPUs (Intel Xeon).", "Together these used 88 vCPU-minutes."]}}